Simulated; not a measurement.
{"fragment": "CH3CH2CH2", "formula": "C3H7", "face": "ZrSi₂(021)", "about": "Part of a network of reactions for the thermal atomic layer deposition of ZrSi2 on itself. The slab was cut from the crystal at rev-vdW-DF2's lattice (a = 3.698, b = 14.789, c = 3.674 Å), and is 8.9 Å thick, with its lowest 56% of atoms held and Si outermost. In rev-vdW-DF2 it had the lowest surface energy, by only 2.8%, of 36 endings of 9 low-index faces that aren't polar, each in its smallest cell, at chemical potentials midway between those of the film's equilibria with its two neighbouring solids. In rev-vdW-DF2's tests of this slab with Cl, CO and an adatom, a finer k-mesh than the energies' moved an energy of adsorption by up to 0.02 eV (1.3%), a wider cell (where the site was the same) by 0.03 eV (2.3%), and more held layers by 0.10 eV (7.1%), where the percentages are of those energies' mean size. By rev-vdW-DF2's static energies this ending would take up more Si even at the film's Si-poor limit, so a lone fragment here binds to a face that would probably be partly covered.", "method": "Plane-wave PAW DFT. rev-vdW-DF2 made the structures and vibrations, from starts that learned potentials proposed, and r²SCAN+rVV10, optB88-vdW and RPBE are single points on those structures. optB88-vdW is close kin to rev-vdW-DF2, so their agreement shows little, and RPBE has no dispersion, so it binds large fragments too weakly. A star marks what is adsorbed. Each fragment is alone in its cell on a clean face, where a film that grows is crowded and rough. Energies are electronic, with no zero-point energy unless they say so. The slab is Zr18Si36, with its lowest 30 atoms held, in a cell of 0.92 nm² by 27.5 Å, with a dipole correction. Its k-mesh is 2×2 shifted for structures and 3×3 for energies, which are extrapolated from a Gaussian smearing of 0.2 eV. Each energy had a search for lower electronic states. rev-vdW-DF2's also tested for a magnet, and the other methods have spin only where it found one. Free molecules and solids were relaxed in rev-vdW-DF2 too, in cells and meshes of their own, and each method has one cutoff for them and the slab. Atoms count as bonded within 1.22 times the sum of their covalent radii plus 0.1 Å, and hollows of different stacking aren't told apart. Wavenumbers are with the slab held still, so by the reduced mass the stretch of a bond to one of its atoms is too low, by up to about half where that atom is much the lighter.", "search": "The learned potential PET-MAD relaxed 112 starts, which were made by docking it at random sites. It then tried 64 changes to the lowest. Another learned potential relaxed 144 more starts. DFT relaxed 5 of the proposed structures.", "known_errors": ["Against 9 binding energies of H, O and small molecules on Ru, Rh and Ir, derived from measurements, the mean absolute error was 0.33 eV (29% of the mean size) in rev-vdW-DF2, 0.49 (43%) in r²SCAN+rVV10, 0.33 (29%) in optB88-vdW and 0.29 (25%) in RPBE. In rev-vdW-DF2, all of them were too strong. RPBE's error is mostly that of NH₃ and two alkanes, which it binds too weakly or not at all. In rev-vdW-DF2, 7 differences between them of over 0.2 eV (0.61 on average) were 25% off, and 100% had the right sign. So rev-vdW-DF2 missed our pass mark (0.2 eV and 25%, with differences under 50% off and 85% right in sign). Trends between faces are barely tested. No measured case had a halogen, a precursor or a large ligand, or was on Mo or a compound.", "A random 75 early fragments were searched again, about three times as hard and from another seed. In rev-vdW-DF2 that found a state over 0.1 eV lower (3% of a mean formation energy) in 6 of them, by at most 0.8 eV. The larger ones among them had had about 50 to 65 starts on PET-MAD, where later ones have 112."], "formation_energy_eV": {"reaction": "3 CH4(g) → CH3CH2CH2* + 2.5 H2(g)", "rev-vdW-DF2": 0.83, "r²SCAN+rVV10": 0.93, "optB88-vdW": 0.81, "RPBE": 1.77, "range": "0.96 eV, 88% of their mean size (0.12 eV without RPBE)", "signs": "agree"}, "in_rev-vdW-DF2": {"bonded": "C to 1 Si and 1 Zr; H to 1 Zr", "bonds_to_the_slab_Å": {"C1–Si(s)": [1.94], "C1–Zr(s)": [2.82], "H3–Zr(s)": [2.23]}, "own_bonds_Å": {"C1–C4": 1.53, "C4–C7": 1.53}, "bader_charge_e": -0.66, "bader_charges_e": {"C1": -0.67, "C4": 0.06, "C7": 0.03}, "work_function_eV": {"clean": 4.95, "with_it": 4.46}, "d_band_centre_of_the_bonded_atoms_when_clean_eV": 1.31, "largest_move_of_a_slab_atom_Å": 0.15, "wavenumbers_cm-1": "59 74 92 187 203 253 267 579 624 774 879 985 1027 1043 1175 1236 1273 1314 1361 1376 1427 1446 1448 2589 2914 2928 2936 2951 2996 3009", "structure_Å": "C1 0.00 0.00 1.12; H2 0.70 0.77 1.50; H3 -0.97 0.58 1.04; C4 -0.26 -1.08 2.18; H5 -0.91 -1.86 1.75; H6 0.70 -1.58 2.42; C7 -0.90 -0.51 3.44; H8 -0.26 0.26 3.90; H9 -1.06 -1.30 4.19; H10 -1.87 -0.05 3.21; Zr(s) -1.48 0.88 -1.11; Si(s) 0.79 -0.64 -0.52"}, "run_times": ["a search for a fragment's poses with the learned potential PET-MAD (64 atoms): 294 s on 16 vCPUs (AMD EPYC).", "relaxations with a learned potential, and not DFT (64 atoms): 17 s on one shared H100.", "rev-vdW-DF2 relaxation of a slab, 6 runs (54 to 64 atoms): 18 to 256 s each on 16 vCPUs (AMD EPYC, Intel Xeon).", "rev-vdW-DF2 single point on a slab, with a search for lower electronic states, 3 runs (54 to 64 atoms): 10 to 330 s each on 16 vCPUs (AMD EPYC, Intel Xeon).", "r²SCAN+rVV10 single point on a slab, with a search for lower electronic states, 2 runs (54 to 64 atoms): 57 to 227 s each on 16 vCPUs (AMD EPYC, Intel Xeon).", "optB88-vdW single point on a slab, with a search for lower electronic states, 2 runs (54 to 64 atoms): 75 to 93 s each on 16 vCPUs (Intel Xeon).", "RPBE single point on a slab, with a search for lower electronic states, 2 runs (54 to 64 atoms): 33 to 42 s each on 16 vCPUs (Intel Xeon).", "rev-vdW-DF2 force constants of an adsorbate by finite differences in the DFT code, 2 runs (64 atoms): 456 to 513 s each on 16 vCPUs (Intel Xeon)."]}